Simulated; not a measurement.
{"formula": "Pd5AgAs", "space_group": "P4/mmm", "property": "electric field gradients and quadrupole couplings", "method": {"name": "r²SCAN", "program": "dft", "known_error": "In our tests on 74 crystals, 83 quadrupole couplings of various elements lay typically 10% from the measured ones, and within 25% four times in five, though small ones can be far off."}, "notes": ["The gradients are for atoms at rest. Vzz is the tensor's principal value of largest size. A coupling is the size of eQVzz/h, for the isotope's tabulated quadrupole moment Q (Stone, IAEA, INDC(NDS)-0833, 2021). A site's number counts its element's sites in the structure's order."], "caution": "Some of these results are doubtful; see the notes after them.", "structure": {"cell": {"a": 3.998, "c": 6.977}, "sites": [["Pd", "1a", 0, 0, 0], ["Pd", "4i", 0, 0.5, 0.2888], ["Ag", "1c", 0.5, 0.5, 0], ["As", "1b", 0, 0, 0.5]], "relaxed_in": "r²SCAN", "starting_structure": "a guess, made by putting other elements into a structure that a learned potential had relaxed, and scaling its cell"}, "values": {"sites": {"Pd1": {"Vzz_1e21_V_per_m2": null}, "Pd2": {"Vzz_1e21_V_per_m2": null}, "Ag": {"Vzz_1e21_V_per_m2": 0.37, "asymmetry": 0.0}, "As": {"Vzz_1e21_V_per_m2": 0.77, "asymmetry": 0.0, "Vzz_axis": "along c", "isotope": "75As", "quadrupole_coupling_size_MHz": 5.75, "highest_NQR_line_MHz": 2.88}}}, "ground_state": {"method": "r²SCAN", "program": "dft", "energy_above_hull_meV_per_atom": 0, "magnetic_order": "none"}, "notes_on_the_results": {"notes": ["In 10²¹ V/m², Vzz comes out as −1.05 (asymmetry 0.00) at Pd1 and −3.1 (asymmetry 0.34) at Pd2. That isn't given as a value, since it's what is left of large parts that cancel, on which our codes have disagreed.", "By Löwdin's projections, As's p orbital along the axis of Vzz holds 1.13 electrons, and the two across it 1.13 each on average. These counts move charge from anions to cations, so they compare only between sites with like neighbours, and to about 0.03 electron. In our tests an imbalance of under 0.2 electron followed the gradient poorly.", "At Ag, a coarser mesh of k-points may change the gradient by up to a quarter, or by 0.04 × 10²¹ V/m² where it is small."]}, "run_times": {"this_property": ["r²SCAN single point with electric field gradients (7 atoms, 3,584 k-points): 8 s on 16 vCPUs (AMD EPYC).", "r²SCAN single point with electric field gradients (7 atoms, 1,690 k-points): 22 s on 4 vCPUs (AMD EPYC).", "r²SCAN single point (7 atoms, 810 k-points): 20 s on 4 vCPUs (Intel Xeon).", "Together these used 4.9 vCPU-minutes."]}}